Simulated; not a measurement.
{"formula": "Ba4MgSi2N6", "space_group": "Fddd", "property": "effective masses", "method": {"name": "r²SCAN without spin–orbit coupling or phonons, as the bare bands' conductivity masses, averaged over each edge's carriers at 300 K", "program": "The DFT code and BoltzTraP2 26.3.1", "known_error": "In our tests against HSE06 with spin–orbit coupling, r²SCAN's mean masses were 8% off for the electrons of 12 semiconductors and 13% off for the holes of nine, which were mostly too light."}, "notes": ["A carrier's mass is the harmonic mean over directions.", "The distance to the next band is the least at one k-point, among the states within 0.1 eV of the edge.", "Coordinates of k are in the reciprocal axes of the conventional cell.", "The remaining notes are on the crystal's structure and ground state.", "The gap in r²SCAN is typically 20 to 30% too narrow, by our tests."], "values": {"electron_mass_mₑ": 0.84, "electron_masses_by_direction_mₑ": {"along a": 0.57, "along c": 0.8, "along b": 1.8}, "electron_density_of_states_mass_mₑ": 1.6, "effective_density_of_conduction_states_at_300_K_per_cm3": 4.9e+19, "conduction_bottom_at": "near k = (0.78, 0, 0)", "distance_to_the_next_conduction_band_eV": 0.32, "hole_mass_mₑ": 2.1, "hole_masses_by_direction_mₑ": {"along b": 1.5, "along a": 1.8, "along c": 4.9}, "hole_density_of_states_mass_mₑ": 5.7, "effective_density_of_valence_states_at_300_K_per_cm3": 3.4e+20, "valence_top_at": "near k = (0.48, 0, 0.44)", "distance_to_the_next_valence_band_eV": 0.0}, "structure": {"origin_choice": 2, "cell": {"a": 7.891, "b": 11.363, "c": 20.412}, "sites": [["Ba", "16g", 0.125, 0.125, 0.2938], ["Ba", "16g", 0.125, 0.125, 0.4749], ["Mg", "8a", 0.125, 0.125, 0.125], ["Si", "16e", 0.4671, 0.125, 0.125], ["N", "16f", 0.125, 0.5099, 0.125], ["N", "32h", 0.0855, 0.3705, 0.4431]], "relaxed_in": "r²SCAN", "starting_structure": "a calculated one from the Materials Project"}, "ground_state": {"method": "r²SCAN", "program": "dft", "energy_above_hull_meV_per_atom": 0, "magnetic_order": "none"}, "run_times": {"this_property": ["r²SCAN single point with band energies, 6 runs (26 atoms, 24 k-points): from 10 s (bands at 30 k-points) to 81 s (bands at 320 k-points) on 16 vCPUs, summing to 3.7 min.", "r²SCAN single point with band energies (26 atoms, 24 k-points, bands at 2 k-points): 18 s on 4 vCPUs (AMD EPYC).", "BoltzTraP2, band interpolation and Boltzmann transport (26 atoms, 6 bands, 527 irreducible k-points): 10 s on 4 vCPUs (AMD EPYC).", "Together these used 61 vCPU-minutes."]}}